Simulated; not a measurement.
{"formula": "LiBiO2", "space_group": "Ibam", "property": "Seebeck coefficient against doping and temperature", "of": {"carriers": "holes"}, "method": {"name": "Boltzmann equation at a constant relaxation time, on HSE06's bands with spin–orbit coupling, as our own script fitted them to its levels and r²SCAN's", "program": "The DFT code and BoltzTraP2 26.3.1", "known_error": "In our only tests with gaps over 1 eV in r²SCAN, on three oxides and TiCoSb, whose gaps reach 2.2 eV, it fell short of all 14 measured coefficients, typically by a third. Our checks add no k-points between the lines that a note describes, so a value can occasionally be off by several times what they show, above all where many bands cross near an edge, as in a supercell."}, "notes": ["Each mass is that of one parabolic band with as many holes and the same conductivity or Seebeck coefficient.", "While one sign of carrier conducts, the coefficient depends on how the relaxation time changes with energy, and not on its length. The second set of values has scattering in proportion to the density of states, which in doped crystals missed measurements by more, nearly always falling short, and sometimes had the wrong sign.", "The highest power factor is sought among the dopings of 10¹⁷ to 10²¹ per cm³ that give the coefficient the carriers' own sign, and leave the Fermi level within 0.5 eV of the gap.", "Doping only moves the Fermi level in the static crystal's bands, which is crude at 10²¹ per cm³. Phonon drag and polarons are left out, and whether the crystal can be so doped or so heated isn't calculated.", "The remaining notes are on the crystal's structure and ground state.", "Without spin–orbit coupling, a wide gap in r²SCAN+rVV10 of an oxide of Bi is typically within about 10% of the measured edge of absorption.", "With spin–orbit coupling a gap in r²SCAN+rVV10 is usually too narrow, so it needn't be nearer the real one than the gap without."], "caution": "Some of these results are doubtful; see the notes after them.", "structure": {"cell": {"a": 5.301, "b": 18.138, "c": 4.658}, "sites": [["Li", "8g", 0, 0.2488, 0.25], ["Bi", "8j", 0.2434, 0.0896, 0], ["O", "8j", 0.153, 0.9167, 0], ["O", "8j", 0.2462, 0.7021, 0]], "relaxed_in": "r²SCAN+rVV10", "starting_structure": "a calculated one from the Materials Project"}, "values": {"net_doping_per_cm3": [1e+18, 1e+19, 1e+20, 1e+21], "seebeck_coefficient_microvolt_per_K": {"300 K": [608, 409, 212, 39], "600 K": [668, 470, 272, 86], "900 K": [714, 516, 318, 134]}, "seebeck_coefficient_with_scattering_by_density_of_states_microvolt_per_K": {"300 K": [596, 397, 198, 15], "600 K": [644, 446, 246, 45], "900 K": [677, 478, 280, 80]}, "seebeck_coefficient_by_axis_microvolt_per_K": {"a": {"300 K": [606, 408, 210, 41], "600 K": [669, 471, 273, 94], "900 K": [722, 524, 327, 149]}, "b": {"300 K": [null, null, null, null], "600 K": [null, null, null, null], "900 K": [null, null, null, 253]}, "c": {"300 K": [608, 409, 212, 38], "600 K": [667, 468, 270, 81], "900 K": [709, 511, 313, 125]}}, "conductivity_over_relaxation_time_1e18_per_ohm_m_s": {"300 K": [0.029, 0.29, 2.8, 22], "600 K": [0.024, 0.24, 2.3, 18], "900 K": [0.019, 0.19, 1.8, 14]}, "conductivity_over_relaxation_time_by_axis_1e18_per_ohm_m_s": {"a": {"300 K": [0.023, 0.23, 2.2, 16], "600 K": [0.019, 0.19, 1.8, 14], "900 K": [0.015, 0.15, 1.4, 12]}, "b": {"300 K": [null, null, null, null], "600 K": [null, null, null, null], "900 K": [null, null, null, 0.81]}, "c": {"300 K": [0.063, 0.63, 6.2, 48], "600 K": [0.053, 0.53, 5.1, 39], "900 K": [0.04, 0.4, 3.9, 30]}}, "fermi_level_below_the_valence_band_top_eV": {"300 K": [-0.13, -0.07, 0.0, 0.13], "600 K": [-0.3, -0.18, -0.06, 0.11], "900 K": [-0.5, -0.32, -0.14, 0.07]}, "conductivity_mass_in_electron_masses": {"300 K": [0.98, 0.98, 1.0, 1.3], "600 K": [1.2, 1.2, 1.2, 1.6], "900 K": [1.5, 1.5, 1.6, 2.0]}, "seebeck_mass_in_electron_masses": {"300 K": [2.4, 2.4, 2.3, 1.3], "600 K": [1.9, 1.9, 1.9, 1.5], "900 K": [1.8, 1.8, 1.8, 1.7]}, "highest_power_factor_over_relaxation_time_1e10_W_per_m_K2_s": {"300 K": 13, "600 K": 21, "900 K": 28}, "doping_at_that_power_factor_per_cm3": {"300 K": 2e+20, "600 K": 3e+20, "900 K": 5e+20}, "seebeck_coefficient_at_that_power_factor_microvolt_per_K": {"300 K": 173, "600 K": 181, "900 K": 182}, "gap_of_these_bands_eV": 2.98}, "ground_state": {"method": "r²SCAN+rVV10", "program": "dft", "energy_above_hull_meV_per_atom": 0, "magnetic_order": "none"}, "notes_on_the_results": {"notes": ["The bands are r²SCAN's, corrected by a fit to HSE06's own levels at 39 k-points. Near the edges the fit misses a point that is left out of it by about 5 meV, on average.", "The bands have a gap of 2.98 eV, against a gap of 2.43 eV in r²SCAN with spin–orbit coupling.", "Within 0.3 eV of their top, the valence bands have maxima at a point near k = (0.51, 0.01, 0.38) (2 valleys) and at the zone-boundary point k = (0.5, 0.5, 0) (one valley, 0.30 eV lower). Here k is in the reciprocal axes of the conventional cell. Valleys with a barrier of under 15 meV between them count as one. Where two bands cross, the interpolation can make the crossing look like a valley.", "The sums count the calculated bands' states within 1.2 eV of the band edges, with BoltzTraP2's limit on the Fermi function's argument (fd._FD_XMAX) set to 60. For the second set, our script finds the mean squared velocity at each energy in bins of 0.005 meV, on up to eight randomly shifted k-meshes.", "BoltzTraP2 interpolated the bands from 736 k-points that symmetry leaves distinct, and misses further points near the edges by about 1 meV. The crystal's lattice planes lie up to 9.1 Å apart, so each k-point near a band edge was put on a line of 16 across the zone, at right angles to those planes. As a check, the sums were repeated with lines of half as many, and with a Fourier series that is smoother from one line to the next, each time with other random shifts. That changes the given tables of Seebeck coefficients and conductivities by 5% or less, with a coefficient's size taken as at least 86 μV/K and at most 500. The values along an axis are null wherever it conducts under 2% as well as the best, since the fit's errors of a few meV can exceed the bands' own dispersion along it.", "The values without an axis are for grains of all orientations side by side. It can conduct under 5% as well along b as it does at best, so the coefficient there is of little use."]}, "run_times": {"this_property": ["r²SCAN single point, 2 runs (16 atoms): 13 s (48 k-points) and 17 s (160 k-points) on 4 vCPUs (AMD EPYC).", "r²SCAN single point with band energies (16 atoms, 48 k-points, bands at 80 k-points): 9 s on 16 vCPUs (AMD EPYC).", "r²SCAN single point with band energies, 3 runs (16 atoms, 48 k-points): from 10 s (bands at 15 k-points) to 23 s (bands at 40 k-points) on 4 vCPUs, summing to 49 s.", "r²SCAN+SOC single point with band energies, 6 runs (16 atoms, 48 k-points): from 8 s (bands at 9 k-points) to 24 s (bands at 83 k-points) on 16 vCPUs (AMD EPYC), summing to 90 s.", "Gaussian-process model of a hybrid's correction to the bands, 3 runs: 1 to 2 s each on 4 vCPUs (AMD EPYC), summing to 4 s.", "HSE06+SOC single point with band energies, 2 runs (16 atoms, 25 k-points, light settings): 64 s (bands at 12 k-points) and 95 s (bands at 18 k-points) on 16 vCPUs (AMD EPYC).", "r²SCAN+SOC single point with band energies, 4 runs (16 atoms, 48 k-points): from 32 s (bands at 122 k-points) to 1.7 min (bands at 123 k-points) on 16 vCPUs (Intel Xeon), summing to 5.0 min.", "BoltzTraP2, band interpolation and Boltzmann transport, 3 runs (16 atoms, 10 bands): from 10 s (391 irreducible k-points) to 17 s (736 irreducible k-points) on 4 vCPUs (AMD EPYC), summing to 41 s.", "BoltzTraP2, band interpolation and search for valleys (16 atoms, 10 bands, 253 irreducible k-points): 4 s on 4 vCPUs (AMD EPYC).", "Together these used 2.6 vCPU-hours."]}}